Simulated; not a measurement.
{"material": "amorphous As₄₂Ge₁₃Te₂₅Se₂₀", "nominal_atomic_percent": {"As": 42.0, "Ge": 13.0, "Se": 20.0, "Te": 25.0}, "how_its_cells_were_made": "A learned potential (a NEP) cooled 6 melts of about 100 atoms (starting temperature 1200 K) at 0.7 K/ps, under 0.3 GPa, and another, PET-MAD, annealed them. VASP, in r²SCAN+rVV10 without spin, then relaxed each glass's atoms and volume at 0 K. The melts were cooled under a load, which was chosen to bring six trial glasses near their measured densities. So fast a quench leaves more disorder than a real glass has, and the composition may really crystallise or unmix.", "cell": "Number 6 of 6. One cell's values scatter about the glass's.", "atoms_in_the_cell": {"As": 42, "Ge": 13, "Se": 20, "Te": 25}, "structure": {"method": "A learned potential's quench, last relaxed in r²SCAN+rVV10 by our DFT code.", "cubic_cell_side_angstrom": 14.432, "positions_angstrom": {"As": [[7.42, 5.1, 8.66], [7.06, 4.93, 4.14], [6.5, 2.67, 0.08], [2.44, 13.52, 13.18], [3.68, 9.79, 8.98], [9.75, 6.88, 1.96], [13.18, 13.2, 7.26], [7.97, 13.58, 5.68], [1.23, 2.74, 11.4], [6.27, 2.67, 3.66], [7.29, 12.05, 2.23], [6.42, 0.37, 9.49], [3.43, 12.3, 3.87], [2.16, 9.31, 3.17], [0.56, 7.72, 11.64], [11.86, 9.9, 9.83], [7.94, 2.62, 9.06], [10.08, 9.85, 6.14], [10.48, 4.5, 1.82], [4.58, 6.8, 7.12], [1.16, 5.89, 13.23], [7.5, 11.53, 12.81], [8.71, 11.04, 0.44], [13.27, 14.06, 1.05], [4.38, 11.92, 13.09], [7.72, 1.56, 1.94], [1.38, 13.48, 10.94], [4.23, 0.14, 3.4], [12.85, 5.09, 1.28], [10.34, 2.7, 8.29], [10.58, 6.52, 8.53], [0.91, 0.71, 4.04], [12.97, 0.29, 3.48], [2.19, 9.5, 12.35], [3.84, 1.16, 13.06], [11.57, 12.38, 0.42], [1.31, 2.81, 2.76], [7.37, 6.3, 2.0], [2.13, 13.78, 2.36], [1.05, 7.59, 1.83], [13.38, 5.57, 6.38], [9.33, 10.15, 11.82]], "Ge": [[5.67, 10.03, 2.09], [10.93, 14.03, 7.74], [4.84, 12.94, 7.18], [10.01, 8.91, 8.46], [13.13, 11.69, 12.77], [9.73, 7.07, 4.4], [7.61, 4.82, 0.03], [13.22, 3.06, 14.29], [1.11, 6.69, 5.83], [5.59, 14.01, 13.69], [6.02, 14.15, 1.7], [14.09, 9.35, 0.72], [8.15, 5.21, 11.0]], "Se": [[8.97, 12.67, 7.7], [8.11, 8.57, 5.2], [10.48, 1.41, 6.23], [8.7, 2.89, 11.31], [1.01, 2.38, 0.37], [2.7, 4.62, 11.94], [5.53, 0.79, 7.24], [11.68, 1.3, 0.31], [9.92, 4.5, 13.9], [10.62, 11.82, 10.64], [0.71, 8.94, 5.02], [5.53, 8.95, 7.6], [6.36, 11.78, 5.7], [0.69, 11.31, 14.35], [11.1, 0.93, 9.72], [11.63, 8.19, 5.26], [6.53, 5.9, 12.6], [3.89, 11.18, 0.94], [4.09, 8.59, 10.99], [13.71, 14.02, 11.96]], "Te": [[9.41, 4.62, 5.26], [4.69, 1.95, 10.73], [13.44, 3.84, 3.49], [12.01, 10.34, 2.0], [5.05, 12.25, 9.66], [1.65, 2.69, 8.74], [12.9, 8.23, 13.11], [7.83, 9.25, 9.83], [2.84, 5.54, 4.33], [4.65, 3.56, 1.76], [1.02, 10.91, 10.39], [7.92, 14.15, 12.49], [7.07, 8.93, 0.09], [12.98, 10.58, 7.53], [4.4, 8.01, 3.65], [2.2, 7.22, 8.17], [10.43, 6.45, 11.13], [12.79, 12.42, 4.74], [13.86, 3.07, 7.21], [2.45, 12.63, 6.3], [13.29, 3.83, 11.75], [13.19, 6.78, 8.71], [4.92, 5.28, 9.23], [9.42, 12.5, 3.68], [3.02, 7.25, 0.11]]}}, "density": {"method": "The volume that VASP's r²SCAN+rVV10 gave after the learned potential's quench.", "known_error": "It was about 4% under the measured density in 32 chalcogenide glasses and films.", "g_per_cm3": 4.89}, "thermal_conductivity": {"method": "Calculated by the harmonic theory of Allen and Feldman, in r²SCAN+rVV10 without spin, by our plane-wave PAW DFT code. That relaxed the cell's atoms again at its volume, to 0.003 eV/Å, and found its force constants by perturbation theory, at 300 eV and Γ. They were interpolated to 4×4×4 wavevectors. The long-ranged forces of the Born charges are left out in this cell, where the filled and empty levels at that k-point, which may be a defect's, lie within 0.5 eV, and the levels there are smeared by 0.05 eV. A mode's diffusivity sums its couplings to the others by the heat flux, and we gave that sum's delta function a Gaussian's standard deviation of 0.36 meV, which is four spacings of the lower half of the modes. The modes have Bose–Einstein statistics, and the structure is frozen at every temperature. Anharmonicity, the long free paths of sound waves, any electrons' heat and a film's interfaces are left out.", "known_error": "It usually reads low, and it failed its check on changes. For about 35 chalcogenide glasses and films at room temperature, it gave a median of about 0.75 of the measured value, and 0.6 to 1.15 for eight in ten. Most bulk selenides read about 0.7, as did Ge₂Sb₂Te₅, the best-measured film, while one laboratory's films and two Te-rich glasses mostly read high. It followed the changes among bulk Ge–Ga–Se glasses, but among like tellurides it did worse than assuming none. Other temperatures are unchecked, and many such glasses soften or crystallise below 600 K.", "at_300_k_w_per_m_k": 0.145, "along_x_y_and_z_at_300_k_w_per_m_k": [0.137, 0.143, 0.154], "by_temperature_w_per_m_k": {"100 K": 0.134, "150 K": 0.14, "200 K": 0.143, "250 K": 0.144, "300 K": 0.145, "400 K": 0.145, "500 K": 0.146, "600 K": 0.146}}, "run_times": ["r²SCAN+rVV10 relaxation, perturbation theory and Allen–Feldman sums in our DFT code (100 atoms): 1,118 s on 16 vCPUs (AMD EPYC)."]}